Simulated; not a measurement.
{"formula": "TlPt2Se3", "space_group": "P-3m1", "property": "point defect", "of": {"defect": "O on Se's site"}, "method": {"name": "r²SCAN supercell at one k-point, searched from several starting structures in PBEsol, corrected for its size, and set against HSE06's band edges", "program": "VASP 6.6.1, with our DFT code for the band edges and the permittivity, and pydefect 0.10.1 for the correction"}, "notes": ["Charges from +2 to −2 were calculated, in a supercell of 48 atoms whose images lie 9.6 Å apart. There, at one mean-value k-point, away from Γ, VASP relaxed 16 defect structures with PBEsol, and then, with r²SCAN, the best at each charge that the defect held. A relaxation stops, often at its first step in the second functional, once it is predicted to gain under 4 meV more in the first or 8 meV in the second, and that gain is counted. One that runs out of steps may have up to 50 meV left. The size correction (after Kumagai and Oba) uses a static permittivity of 18 to 20 by axis.", "O₂ is taken as no richer than at 1000 K and 1 bar, and all else is at 0 K."], "caution": "Some of these results are doubtful; see the notes after them.", "values": {"host_band_gap_eV": 0.99, "stable_charges": [0, -1, -2], "transition_levels": [{"charges": "0/-1", "above_valence_band_eV": 0.92, "below_conduction_band_eV": 0.07}, {"charges": "-1/-2", "above_valence_band_eV": 0.94, "below_conduction_band_eV": 0.05}], "formation_energy_with_fermi_level_at_valence_band_top_eV": {"+2": 1.43, "+1": 1.09, "0": 0.83, "-1": 1.74, "-2": 2.68}, "formation_energy_with_fermi_level_in_mid_gap_eV": 0.83, "growth_for_these_energies": {"favours_the_defect": "most", "chemical_potentials_from_elements_at_0_K_eV": {"O": -1.26, "Se": -0.91}, "in_equilibrium_with": ["elemental Pt", "solid TlPt₃O₄ from the Materials Project", "solid Tl₂SeO₃ from OQMD"]}, "unpaired_electrons": {"0": 0, "-1": 1, "-2": 0}}, "structure": {"cell": {"a": 7.465, "c": 6.019}, "sites": [["Tl", "2d", "1/3", "2/3", 0.3448], ["Pt", "1a", 0, 0, 0], ["Pt", "3e", 0.5, 0, 0], ["Se", "6i", 0.1695, 0.8305, 0.7916]], "relaxed_in": "r²SCAN", "starting_structure": "a calculated one from the Materials Project"}, "ground_state": {"method": "r²SCAN", "program": "our DFT code", "energy_above_hull_meV_per_atom": 0, "magnetic_order": "none"}, "notes_on_the_results": {"notes": ["Aligned by the mean electrostatic potential, HSE06's valence-band top lies 0.12 eV below r²SCAN's, and its conduction-band bottom 0.18 eV above r²SCAN's, whose gap is 0.69 eV with the supercell's settings. These values leave out spin–orbit coupling, which narrows the ground state's gap by 0.03 eV. Unless it is said below, a deep level stays put while those edges move, so its depth changes by that edge's shift.", "No positive state was found to be stable in the gap (though the crossing (+1/0) lies only 0.26 eV inside the valence band).", "At a charge of 0, it has 3 Pt at 2.12 to 2.22 Å, where Se had 3 Pt at 2.48 to 2.53 Å, and lies 0.6 Å off the site. At a charge of −1, with one unpaired electron and 70% of the atoms' spin on one Pt and one Se, it has 2 Pt at 2.09 Å, where Se had 3 Pt at 2.48 to 2.53 Å (of which 1 Pt is now 2.89 Å away), and lies 0.5 Å off the site, and one Tl atom has moved 0.7 Å towards the defect's site. At a charge of −2, it has 2 Pt at 2.06 Å, where Se had 3 Pt at 2.48 to 2.53 Å (of which 1 Pt is now 3.18 Å away), and lies 0.8 Å off the site.", "That near the conduction-band bottom, and at so high a charge, (−1/−2) may not lie in the gap at all, given the error of the correction for the cell's size.", "At a charge of +2 and +1, where it isn't stable, the last carriers may be the band's own, which only so small a cell holds near the defect. The level (0/−1) lies inside r²SCAN's own conduction band, and would leave the gap if it moved with that edge to HSE06's. The level (−1/−2) lies inside r²SCAN's own conduction band, and would leave the gap if it moved with that edge to HSE06's. The charge −1 is stable by only 0.01 eV, which is within this method's error, so it may not be stable at all. An electron that might trap itself beside it wasn't sought. Only the nearest neighbours are listed, so longer bonds may be left out.", "The remaining notes are on the crystal's structure and ground state.", "Without spin–orbit coupling, a narrow gap in r²SCAN of a compound of Sb, Te, Hg or Tl can be too wide as well as too narrow."], "on_the_method": {"known_error": "This sort of defect wasn't checked systematically, but donors' levels deeper than 0.1 eV were 0.4 eV from measured ones on average, and anion vacancies' 0.6 eV; formation energies were 0.5 eV off for Schottky and Frenkel pairs, nearly all in halides, and a like calculation of neutral oxygen vacancies was 0.8 eV off."}}, "run_times": {"this_property": ["Our DFT code, r²SCAN single point, 2 runs (12 atoms): 5 s (36 k-points) and 16 s (150 k-points) on 4 vCPUs.", "Our DFT code, HSE06 single point with band energies (12 atoms, 80 k-points, bands at 7 k-points): 3.2 min on 16 vCPUs (AMD EPYC).", "Our DFT code, HSE06 single point (12 atoms, 80 k-points): 78 s on 16 vCPUs (AMD EPYC).", "Our DFT code, r²SCAN single point with band energies (12 atoms, 80 k-points, bands at 4 k-points): 11 s on 4 vCPUs (AMD EPYC).", "Our DFT code, r²SCAN DFPT Γ-point phonons, permittivity and Born charges with their ground state (12 atoms, 5×5×5 k-mesh, 175-point k-mesh for the density and further k-points of its own for the field's response): 99 s on 16 vCPUs (AMD EPYC).", "pydefect, finite-size charge corrections, 17 runs: 2 to 3 s each on 4 vCPUs, summing to 40 s.", "Its runs, timed or not, include those on the perfect crystal, and any on an element, but not those behind its hull of competing phases."]}}